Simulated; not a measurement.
{"formula": "Ho5Au2Bi", "space_group": "I4/mcm", "property": "optical response and colour of a metal", "method": {"name": "r²SCAN", "program": "our DFT code", "known_error": "In our tests on 21 metals, its reflectance near 633 nm missed the measured one by 4 percentage points in the median, but by 19 to 28 in copper, TiN and AuAl₂, and in an earlier test by 38 in VN."}, "notes": ["The spectrum is that of independent particles, without local fields or spin–orbit coupling. The free electrons' damping isn't calculated, but taken as 0.1 eV. The transitions between bands are smeared by 0.1 eV, and their lifetimes, which would smooth peaks and dips, are left out.", "A reflectance is a flat surface's at normal incidence, and the colour is that of its mirror reflection in daylight. They and ε are means over polarisations. The film is free-standing and has that mean ε, and the sunlight is AM1.5G. The sphere is far smaller than the wavelength, and a value for a range is a mean over photon energy.", "r²SCAN puts the filled d bands of Au too high, so any transitions from them begin too low, in a true metal by some tenths of an eV. The 4f electrons of Ho are held in the core, so every transition from or to them is missing.", "The lowest plasmon is taken as the first energy at which ε₁ rises through zero with an ε₂ under 2, or under 5 if that zero is sharp. The strongest peak of energy loss can lie far higher. Over 8 eV ε₁ often grazes zero, so the plasmon can be many eV wide, and another zero could have counted. Its energy hasn't been tested against measurement.", "The remaining notes are on the crystal's structure and ground state.", "Ho is calculated as trivalent, with its 4f electrons held in the core, so their moment and levels are left out. Its PAW file is pslibrary's, regenerated with an added f projector that was set by agreement with VASP.", "The ground state's values with spin–orbit coupling are our DFT code's without it, plus the changes that VASP finds in r²SCAN, since our DFT code can't add it with our PAW files that hold 4f electrons in the core."], "structure": {"cell": {"a": 8.053, "c": 12.989}, "sites": [["Ho", "4c", 0, 0, 0], ["Ho", "16l", 0.1542, 0.6542, 0.1398], ["Au", "8h", 0.3618, 0.8618, 0], ["Bi", "4a", 0, 0, 0.25]], "relaxed_in": "r²SCAN", "starting_structure": "a calculated one from the Materials Project"}, "values": {"unscreened_plasma_energy_of_free_electrons_eV": 2.25, "least_unscreened_plasma_energy_over_polarisations_eV": 2.05, "polarisation_of_plasmon_and_onset": "along c", "lowest_plasmon_eV": 13.53, "interband_onset_eV": null, "reflectance_percent": {"450 nm": 39, "550 nm": 45, "633 nm": 51, "650 nm": 52}, "permittivity_at_633_nm": {"ε1": -2.5, "ε2": 13}, "interband_ε2": {"0.5 eV": 50, "0.75 eV": 42, "1 eV": 37, "1.25 eV": 28, "1.5 eV": 20, "2 eV": 13, "3 eV": 8.8, "5 eV": 7.3}, "plasmonic_quality_−ε1/ε2_at_633_nm": 0.19, "colour_CIELAB": {"L*": 73, "a*": 3, "b*": 8, "C*": 8}, "sunlight_absorbed_by_an_opaque_piece_percent": 47, "daylight_through_a_10_nm_film_percent": 38, "width_of_hyperbolic_range_eV": 0.0, "absorption_of_a_small_sphere_in_water_um2_per_um3": {"400 to 700 nm": 22, "700 to 1350 nm": 6.3}, "mean_interband_ε2_from_800_to_2500_nm": 34}, "ground_state": {"method": "r²SCAN", "program": "our DFT code", "energy_above_hull_meV_per_atom": 11, "magnetic_order_without_4f_moments": "none"}, "notes_on_the_results": {"notes": ["The free electrons' plasma energy is 2.25 eV (2.0 across c and 2.6 along c). The plasmon is given for light polarised along c, where the crystal conducts best. That polarisation's ε₁ first rises through zero at 2.86 eV, but with an ε₂ of 7.7 that is too damped to count as a plasmon. The lowest zero that is sharp, or has little loss, is the plasmon at 13.53 eV.", "For light polarised along c, the ε₂ of the transitions between bands is already over 1 at 0.3 eV, the lowest energy that is looked at, so no onset is given. A clear window, in which it stays under 1 just above the plasmon, is looked for only where the plasmon lies under 5 eV.", "At 633 nm, depending on the polarisation, it reflects 50% across c and 53% along c, a contrast of 4 points by the unrounded values.", "The absorption of a small sphere of it in water has no strong, clear peak between 0.5 and 5 eV, but rises to 55 μm² per μm³ by 5 eV. The sphere's plasmon needs ε₁ near −3.5 and a small ε₂.", "From 5.21 eV to 5.87 eV, ε₁ is negative for one polarisation and positive for another, and that is the widest of several such stretches. But to count as hyperbolic it has to be larger in size than ε₂ in both, and no such range is 0.05 eV wide. Within that stretch it comes nearest at 5.32 eV, where ε is 0.71 + 7.3i across c and −0.88 + 7.4i along c."]}, "run_times": {"this_property": ["Our DFT code, r²SCAN single point with independent-particle optics (16 atoms, 144 k-points, 166 empty bands): 61 min on 4 vCPUs (AMD EPYC)."]}}